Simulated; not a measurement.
{"formula": "Ca2Ir3GaGe4", "space_group": "P-4m2", "property": "optical response and colour of a metal", "method": {"name": "r²SCAN", "program": "dft", "known_error": "In our tests on 21 metals, its reflectance near 633 nm missed the measured one by 4 percentage points in the median, but by 19 to 28 in copper, TiN and AuAl₂, and in an earlier test by 38 in VN."}, "notes": ["The spectrum is that of independent particles, without local fields or spin–orbit coupling. The free electrons' damping isn't calculated, but taken as 0.1 eV. The transitions between bands are smeared by 0.1 eV, and their lifetimes, which would smooth peaks and dips, are left out.", "A reflectance is a flat surface's at normal incidence, and the colour is that of its mirror reflection in daylight. They and ε are means over polarisations. The film is free-standing and has that mean ε, and the sunlight is AM1.5G. The sphere is far smaller than the wavelength, and a value for a range is a mean over photon energy.", "The lowest plasmon is taken as the first energy at which ε₁ rises through zero with an ε₂ under 2, or under 5 if that zero is sharp. The strongest peak of energy loss can lie far higher. Over 8 eV ε₁ often grazes zero, so the plasmon can be many eV wide, and another zero could have counted. Its energy hasn't been tested against measurement."], "structure": {"cell": {"a": 4.168, "c": 10.54}, "sites": [["Ca", "2g", 0, 0.5, 0.2535], ["Ir", "1a", 0, 0, 0], ["Ir", "2g", 0, 0.5, 0.6256], ["Ga", "1b", 0.5, 0.5, 0], ["Ge", "1c", 0.5, 0.5, 0.5], ["Ge", "1d", 0, 0, 0.5], ["Ge", "2g", 0, 0.5, 0.8577]], "relaxed_in": "r²SCAN", "starting_structure": "a calculated one from the Alexandria database"}, "values": {"unscreened_plasma_energy_of_free_electrons_eV": 4.52, "least_unscreened_plasma_energy_over_polarisations_eV": 2.83, "polarisation_of_plasmon_and_onset": "across c", "lowest_plasmon_eV": 17.13, "interband_onset_eV": null, "reflectance_percent": {"450 nm": 49, "550 nm": 47, "633 nm": 60, "650 nm": 62}, "permittivity_at_633_nm": {"ε1": -7.0, "ε2": 12}, "interband_ε2": {"0.5 eV": 80, "0.75 eV": 45, "1 eV": 37, "1.25 eV": 27, "1.5 eV": 21, "2 eV": 11, "3 eV": 9.0, "5 eV": 6.9}, "plasmonic_quality_−ε1/ε2_at_633_nm": 0.61, "colour_CIELAB": {"L*": 76, "a*": 5, "b*": 1, "C*": 6}, "sunlight_absorbed_by_an_opaque_piece_percent": 38, "daylight_through_a_10_nm_film_percent": 35, "width_of_hyperbolic_range_eV": 0.0, "absorption_of_a_small_sphere_in_water_um2_per_um3": {"400 to 700 nm": 23, "700 to 1350 nm": 5.2}, "mean_interband_ε2_from_800_to_2500_nm": 39}, "ground_state": {"method": "r²SCAN", "program": "dft", "energy_above_hull_meV_per_atom": 110, "magnetic_order": "none"}, "notes_on_the_results": {"notes": ["The free electrons' plasma energy is 4.52 eV (5.2 across c and 2.8 along c). The plasmon is given for light polarised across c, where the crystal conducts best. That polarisation's ε₁ first rises through zero at 3.35 eV, but with an ε₂ of 6.6 that is too damped to count as a plasmon. The lowest zero that is sharp, or has little loss, is the plasmon at 17.13 eV.", "For light polarised across c, the ε₂ of the transitions between bands is already over 1 at 0.3 eV, the lowest energy that is looked at, so no onset is given. A clear window, in which it stays under 1 just above the plasmon, is looked for only where the plasmon lies under 5 eV.", "At 633 nm, depending on the polarisation, it reflects 57% across c and 66% along c, a contrast of 8 points by the unrounded values.", "The absorption of a small sphere of it in water has no strong, clear peak between 0.5 and 5 eV, but rises to 48 μm² per μm³ by 5 eV. The sphere's plasmon needs ε₁ near −3.5 and a small ε₂.", "From 5.33 eV to 6.42 eV, ε₁ is negative for one polarisation and positive for another, and that is the widest of several such stretches. But to count as hyperbolic it has to be larger in size than ε₂ in both, and no such range is 0.05 eV wide. Within that stretch it comes nearest at 5.92 eV, where ε is 1.5 + 7.6i across c and −0.73 + 6.7i along c."]}, "run_times": {"this_property": ["r²SCAN single point with independent-particle optics (10 atoms, 324 k-points, 162-point k-mesh for the optics, 153 bands, k·p interpolation between the k-points): 2.9 min on 4 vCPUs (Intel Xeon)."]}}